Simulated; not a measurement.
{"formula": "BaMn2As2", "space_group": "I4/mmm", "property": "sound speeds, the Debye temperature, and rough estimates of the thermal conductivity", "method": {"name": "Christoffel's equation for sound, starting from the crystal as relaxed in revPBE+D3", "program": "dft", "run_in": "revPBE+D3", "by_quantity": ["Debye temperature, longitudinal speed of sound, transverse speed of sound: revPBE+D3, from the elastic constants"], "in_general": "The elastic constants, from strained cells in the ground state's own method, give the speeds and the Debye temperature. Cahill's model gives the conductivity of a glass, and Slack's formula a rough one for the crystal, with no scattering calculated and the anharmonicity guessed from Poisson's ratio. In our test on 51 measured crystals, with r²SCAN's elastic constants, Slack's was typically off by a factor of 2.6, either way. The ground state's own program gives the stresses. Our own scripts fit the elastic constants to them, and apply the published formulas."}, "structure": {"cell": {"a": 4.026, "c": 13.064}, "sites": [["Ba", "2a", 0, 0, 0], ["Mn", "4d", 0, 0.5, 0.25], ["As", "4e", 0, 0, 0.3603]], "relaxed_in": "revPBE+D3", "starting_structure": "a calculated one from the Materials Project"}, "values": {"longitudinal_sound_speed_of_a_polycrystal_in_km/s": 4.01, "shear_sound_speed_of_a_polycrystal_in_km/s": 2.38, "Debye_mean_of_the_sound_speeds_in_km/s": 2.63, "highest_sound_speed_in_any_direction_in_km/s": 4.12, "lowest_sound_speed_in_any_direction_in_km/s": 2.12, "acoustic_impedance_of_a_polycrystal_in_MRayl": 25.0, "Debye_temperature_from_the_elastic_constants_in_K": 283, "least_lattice_thermal_conductivity_at_300_K_by_Cahill's_model_in_W/(m_K)": 0.6, "lattice_thermal_conductivity_at_300_K_by_Slack's_formula_in_W/(m_K)": null}, "notes_on_the_results": {"notes": ["Sound, from the elastic constants by the DFT code's revPBE+D3: in a polycrystal 4.01 km/s lengthwise and 2.38 in shear, from a bulk modulus of 53.3 GPa, a shear modulus of 35.2 GPa and a density of 6.23 g/cm³. Its acoustic impedance is 25.0 MRayl.", "The three waves' speeds in km/s are 4.12, 2.56 and 2.42 along a; 3.58, 2.42 and 2.42 along c. Over all directions they range from 2.12 to 4.12.", "Debye temperature: 283 K, from a mean speed of 2.63 km/s, which is over the single crystal's directions and weights the slowest waves most.", "Cahill's model gives 0.60 W/(m K) at 300 K for the conductivity that its lattice would have as a glass, which is roughly the least that it could have.", "In revPBE+D3 it is a metal, whose electrons carry and scatter heat, so Slack's estimate is left out."]}, "run_times": {"this_calculation": ["revPBE+D3 relaxation in a fixed cell for the elastic constants, 5 runs (5 atoms, 17×17×17 k-mesh, spin-polarised): from 64 s (1 step) to 6.8 min (4 steps) on 16 vCPUs, summing to 21 min."]}}